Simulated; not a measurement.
{"property": "migration barrier of a dopant or an impurity", "host": "SnO", "host_structure": "tetragonal", "guest": "Ta", "defect": "interstitial Ta", "charge": 2, "unpaired_electrons": 1, "choice_of_charge": "A rough first look in r²SCAN tried the charges +5, +4, +3 and +2, and set aside +5 and +4, for which it had no lowest form that held its carriers. This one was taken as the lowest of the rest over part of the gap. It needn't be the stable one at a given Fermi level.", "definition": "The highest point of the lowest path that was found on which the guest can travel without end in at least one direction, counted from the defect's lowest form (a form is a relaxed local minimum), at a fixed charge and spin. As for diffusion in equilibrium, the path needn't pass through that form, though a guest that starts there has to get out of it first. The guest may take a host atom's site while that atom stays beside it (within 3.3 Å for the lowest form, unless the path has a lower one, and about 4.7 Å on the way, or 0.3 Å more in the larger cell). It leaves out the energy to form the defect, and any trapping at others.", "method": "Plane-wave PAW DFT in our DFT code, on the host's r²SCAN lattice, with the supercell fixed and all atoms free. Forms were relaxed from many starts and joined by climbing-image elastic bands, in r²SCAN at 420 eV, in 64 sites with one mean-value k-point. The search then went on from its low forms and hops in 216 sites with one mean-value k-point. In all it took 259 relaxations and 185 bands in r²SCAN. r²SCAN's barrier is from single points on the deciding structures, at 520 eV with 2×2×2 k-points. HSE06's adds to each of those the change from r²SCAN to HSE06 in the 64-site cell, where both relaxed the forms and the bands. HSE06 had no search of its own. The number of unpaired electrons was held, and a path on which it changes could be lower. A charged cell has a uniform background, and no correction, which would nearly cancel in a barrier. There is no zero-point, thermal, spin–orbit or added dispersion term.", "known_errors": "Against measured barriers of interstitials, r²SCAN missed 13 in covalent semiconductors, mostly silicon, by 0.11 eV on average (at worst 0.75 too low); 5 of H, Li and He in TiO₂, SnO₂ and In₂O₃ by 0.42 eV on average (at worst 1.15 too low); and 10 loosely measured ones, most in nitrides, by 0.43 eV on average (at worst 1.15 too low). HSE06 did about as well. None was of a halogen or in HfO₂, ZrO₂ or Al₂O₃, and a measured barrier can include trapping or be along a harder direction. The search can miss a lower form or path. A second one, with other random starts and twice the effort, moved 3 of 97 barriers by over 0.1 eV. VASP, on the same structures, came within 0.02 eV of 18 r²SCAN barriers of closed-shell defects in hosts with a gap, on average, and 0.11 at worst.", "doubts": ["Some of these results are doubtful; see the notes after them."], "migration_barrier_eV": {"r2SCAN": 1.92, "HSE06": 1.86}, "r2SCAN_barrier_is_for_travel": "within the (0 0 1) plane", "directions": {"about": "These are r²SCAN's as relaxed, and those by extent count from form A. Directions and planes are in the conventional cell, and stand for their equivalents, which together may span more dimensions than one path does. All but the lowest had a lighter search, and so are upper bounds.", "r2SCAN_barriers_by_extent_of_travel_eV": {"within the (0 0 1) plane": 1.91}}, "path": {"about": "Structures and energies here are r²SCAN's as relaxed, before the final single points, and energies count from form A. A letter stands for all of a form's copies by symmetry, and a hop may be taken either way. Up to five of the lowest forms are listed, with those on the path. Other atoms than those named may lie well off their sites.", "forms": {"A": {"r2SCAN_energy_eV": 0.0, "is": "Ta between the sites, with a displaced Sn atom 2.7 Å from it. Nearest to the guest are 4 O at 1.95 Å."}, "B": {"r2SCAN_energy_eV": 0.3, "is": "Ta 0.5 Å from a site of Sn, with a displaced O atom 1.8 Å from it, and a host atom on another element's site. Nearest to the guest are 4 O at 1.78 to 1.95 Å."}, "C": {"r2SCAN_energy_eV": 0.45, "is": "Ta between the sites. Nearest to the guest are 4 O at 1.91 to 2.07 Å."}, "D": {"r2SCAN_energy_eV": 0.55, "is": "Ta 0.9 Å from a site of Sn, with a displaced Sn atom 2.8 Å from it. Nearest to the guest are 4 O at 1.89 to 1.98 Å."}, "E": {"r2SCAN_energy_eV": 0.6, "is": "Ta 0.9 Å from a site of Sn, with a displaced Sn atom 2.7 Å from it. Nearest to the guest are 4 O at 1.91 to 1.99 Å."}, "F": {"r2SCAN_energy_eV": 1.09, "is": "Ta between the sites, with a displaced Sn atom 2.7 Å from it. Nearest to the guest are 5 O at 1.95 to 2.03 Å."}, "G": {"r2SCAN_energy_eV": 1.15, "is": "Ta between the sites, with a displaced O atom 1.9 Å from it. Nearest to the guest are 5 O at 1.91 to 1.99 Å."}, "H": {"r2SCAN_energy_eV": 1.17, "is": "Ta between the sites, with a displaced O atom 1.9 Å from it. Nearest to the guest are 5 O at 1.94 to 2.09 Å."}, "I": {"r2SCAN_energy_eV": 1.21, "is": "Ta between the sites, with a displaced O atom 2.0 Å from it. Nearest to the guest are 5 O at 1.94 to 2.05 Å."}, "J": {"r2SCAN_energy_eV": 1.65, "is": "Ta between the sites, with a displaced O atom 1.9 Å from it. Nearest to the guest are 4 O at 1.85 to 2.04 Å."}}, "hops": [{"hop": 1, "between": ["H", "A"], "largest_moves": "O by 2.1 Å and O by 2.0 Å", "r2SCAN_energies_along_it_eV": [1.17, 1.38, 0.72, 0.45, 0.29, 0.0, 0.0]}, {"hop": 2, "between": ["H", "F"], "largest_moves": "O by 0.4 Å, O by 0.4 Å and O by 0.3 Å", "r2SCAN_energies_along_it_eV": [1.17, 1.1, 1.16, 1.11, 1.09]}, {"hop": 3, "between": ["F", "I"], "largest_moves": "O by 1.1 Å", "r2SCAN_energies_along_it_eV": [1.09, 1.11, 1.19, 1.23, 1.21]}, {"hop": 4, "between": ["I", "G"], "largest_moves": "Sn by 0.5 Å", "r2SCAN_energies_along_it_eV": [1.21, 1.22, 1.17, 1.16, 1.15]}, {"hop": 5, "between": ["G", "J"], "largest_moves": "O by 1.1 Å and Ta by 0.9 Å", "r2SCAN_energies_along_it_eV": [1.15, 1.24, 1.54, 1.58, 1.71, 1.66]}, {"hop": 6, "between": ["J", "A"], "largest_moves": "O by 2.3 Å, Ta by 1.9 Å, O by 1.8 Å, Sn by 1.4 Å, O by 1.1 Å and O by 1.0 Å", "r2SCAN_energies_along_it_eV": [1.65, 1.91, 1.64, 1.28, 0.58, 0.14, 0.01, 0.0], "is_the_highest": true}], "a_sequence_of_hops_that_repeats": [1, 2, 3, 4, 5, 6], "at_the_highest_saddle": "Nearest to the guest are 3 O at 1.82 to 1.90 Å."}, "r2SCAN_as_relaxed_by_sites_in_the_supercell_eV": {"64": 1.58, "216": 1.91, "64, for the larger cell's form and saddle": 1.67}, "structures": {"about": "The cells are the host's r²SCAN ones. The atoms are those within 4.5 Å of the guest, in Å from it, as r²SCAN relaxed them. The saddle needn't lie beside the lowest form.", "space_group": "P4/nmm (129)", "conventional_cell_ang": [[3.808, 0.0, 0.0], [0.0, 3.808, 0.0], [0.0, 0.0, 4.94]], "supercell_ang": [[-11.423, 11.423, 0.0], [-11.423, -11.423, 0.0], [11.423, 0.0, 14.819]], "lowest_form": ["Ta 0.00 0.00 0.00", "O -0.13 -1.91 -0.35", "O 0.12 1.91 -0.35", "O 1.91 -0.10 -0.37", "O -1.91 0.10 -0.37", "Sn 0.00 0.00 2.70", "Sn -2.12 -2.12 -1.38", "Sn 2.12 2.12 -1.38", "Sn -2.13 2.12 -1.37", "Sn 2.14 -2.12 -1.37", "Sn 0.00 0.00 -3.78", "Sn -0.03 -3.79 1.08", "Sn 0.03 3.79 1.08", "Sn -3.79 0.03 1.07", "Sn 3.80 -0.03 1.07", "O 1.88 -3.77 0.00", "O -1.88 3.77 0.00", "O 3.77 1.88 -0.01", "O -3.77 -1.88 -0.01", "O 1.96 3.85 -0.08", "O -3.85 1.95 -0.07", "O 3.85 -1.95 -0.07", "O -1.96 -3.85 -0.08"], "highest_saddle": ["Ta 0.00 0.00 0.00", "O -0.06 1.63 0.81", "O 1.68 -0.21 -0.70", "O -1.03 -1.59 0.10", "O -2.60 0.57 -0.17", "Sn -1.44 1.17 -2.10", "Sn 1.85 -1.59 1.60", "O 1.40 -3.04 0.13", "Sn -3.06 -1.24 0.97", "O -1.63 2.89 -0.99", "Sn 3.02 1.13 -1.61", "Sn -1.13 -3.16 -1.34", "Sn 1.20 3.17 1.34", "O 2.69 2.67 -0.13", "Sn -2.72 2.62 0.77", "Sn -0.96 0.71 3.73", "Sn 0.84 -1.02 -4.09", "O -3.04 -3.14 -0.35"]}, "notes_on_the_results": {"doubts": ["r²SCAN's barrier changed by +0.33 eV from the smaller supercell to the larger, so it may not be converged in the cell's size.", "In r²SCAN a form with the displaced host atom further from the guest, or the host further rearranged, lies up to 0.5 eV below the lowest compact form. It isn't the zero here, so the barrier may be too low by that much, or the defect may break up before it travels."]}, "warnings_in_any_run_including_those_set_aside": {"cutoff_below_recommended": "The cutoff of 420 eV is below the recommended 500 eV.", "changed_orbitals": "An atom's p, d or f electrons moved to other orbitals or atoms between two SCF runs.", "changed_spin": "The magnetic moment of an atom or the cell changed by 0.2 Bohr magnetons between two SCF runs.", "lost_moment": "An atom or the cell lost its initial magnetic moment.", "neb_electronic_states": "The barrier may be based on energies from two different electronic states.", "neb_end_point": "The first end point has a residual force of 0.606 eV/Å, so the barrier from this end point is underestimated.", "barrier_in_doubt": "The path is highest at an end point, so it has no barrier, to the accuracy of force_tolerance.", "changed_order": "The magnetic order differs from the initial order or from that of an earlier SCF run.", "gap_may_close": "At image 7 and the last end point: The band gap may be spurious or overestimated because this calculation uses exact exchange with too few k-points."}, "run_times": ["a first look at one charge, with several r²SCAN relaxations side by side, in our DFT code (65 atoms): 905 s on 16 vCPUs (AMD EPYC).", "a stretch of the search, which is many r²SCAN relaxations and elastic bands, in our DFT code, 9 runs (65 atoms): 3,964 to 6,788 s each on 16 vCPUs (AMD EPYC).", "r²SCAN single point, in our DFT code, 2 runs (65 atoms): 18 to 19 s each on 16 vCPUs (AMD EPYC).", "a stretch of the search, which is many r²SCAN relaxations and elastic bands, in our DFT code, 7 runs (217 atoms): 289 to 7,084 s each on 32 vCPUs (AMD EPYC).", "r²SCAN single point, at the higher cutoff and on the finer mesh, in our DFT code, 3 runs (217 atoms): 791 to 844 s each on 16 vCPUs (AMD EPYC).", "relaxations in r²SCAN and then in HSE06, in our DFT code (65 atoms): 259 s on 16 vCPUs (AMD EPYC).", "elastic bands in r²SCAN and then in HSE06, with their ends' relaxations, in our DFT code, 2 runs (65 atoms): 1,776 to 1,924 s each on 16 vCPUs (AMD EPYC).", "HSE06 single point, in our DFT code (65 atoms): 116 s on 16 vCPUs (AMD EPYC)."]}